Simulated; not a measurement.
{"formula": "C4H4BrKN2O3", "space_group": "P2_1/c", "property": "refractive index and optical absorption", "method": {"name": "r²SCAN+rVV10 by independent particles, moved to HSE06's gap, without excitons, local fields, phonons or spin–orbit coupling", "program": "dft", "known_error": "In our tests on 54 crystals with direct gaps over 1.2 eV, it missed the refractive index measured below the gap by 3% on average, while Abbe numbers were about a quarter too high, and absorption near the edge was often only half the measured."}, "notes": ["Local fields, which are strong in a molecule or a molecular ion, would lower the index most along its bonds, and can halve the birefringence, though they hardly changed a carbonate's.", "The remaining notes are on the crystal's structure and ground state.", "The gap in r²SCAN+rVV10 is typically 20 to 30% too narrow, by our tests."], "caution": "Some of these results are doubtful; see the notes after them.", "values": {"refractive_index_at_long_wavelengths": 1.69, "electronic_permittivity": 2.85, "refractive_index_at_589_nm": 1.72, "refractive_index_at_589_nm_by_polarisation": {"along b": 1.58, "at 5° from c": 1.74, "nearly perpendicular to the bc plane": 1.82}, "birefringence_at_long_wavelengths": 0.217, "birefringence_at_589_nm": 0.234, "abbe_number": 34, "onset_of_direct_absorption_at_1_per_μm_eV": 4.53, "onset_above_band_gap_eV": 0.04, "onset_of_direct_absorption_at_10_per_μm_eV": 5.05, "direct_absorption_at_589_nm_per_μm": 0, "efficiency_of_an_ideal_solar_cell_0.5_μm_thick_by_direct_absorption_percent": 0.0}, "structure": {"cell": {"a": 7.977, "b": 7.083, "c": 14.429, "beta": 115.18}, "sites": [["K", "4e", 0.0006, 0.0531, 0.3039], ["C", "4e", 0.1815, 0.6193, 0.511], ["C", "4e", 0.2644, 0.6162, 0.6254], ["C", "4e", 0.2968, 0.7024, 0.4632], ["C", "4e", 0.4329, 0.1789, 0.8726], ["O", "4e", 0.1714, 0.5969, 0.6734], ["O", "4e", 0.2327, 0.7477, 0.3729], ["O", "4e", 0.2647, 0.1917, 0.8248], ["N", "4e", 0.4547, 0.6286, 0.6738], ["N", "4e", 0.4825, 0.7159, 0.5241], ["H", "4e", 0.0471, 0.6901, 0.4806], ["H", "4e", 0.1563, 0.0288, 0.9855], ["H", "4e", 0.4342, 0.2717, 0.0079], ["H", "4e", 0.4796, 0.1177, 0.7476], ["Br", "4e", 0.2532, 0.0999, 0.5747]], "relaxed_in": "r²SCAN+rVV10", "starting_structure": "a measured one from the Crystallography Open Database"}, "ground_state": {"method": "r²SCAN+rVV10", "program": "dft", "energy_above_hull_meV_per_atom": 87, "magnetic_order": "none"}, "notes_on_the_results": {"notes": ["Every transition is moved up by 0.87 eV, which makes the least direct gap 4.50 eV, as in HSE06. That is also its band gap, to within 0.02 eV.", "The transition across r²SCAN+rVV10's least direct gap, at Γ, is forbidden or nearly so: its Kane energy 2|p|²/m is under 0.01 eV. The first transition at that point whose mean Kane energy is 1 eV or more lies 1.60 eV higher.", "Some polarisation reaches 1 per μm at 4.52 eV, and at 4.84 eV all of them do, a spread of 0.32 eV. The first polarisation lies along b and the last at 11° from c, 90° apart.", "Up to 12 eV, the mean ε₂, smoothed by 0.1 eV, has 5 peaks, of which the lowest in energy and the most prominent are 0.66 at 5.1 eV, 4.2 at 6.6 eV, 2.9 at 7.3 eV and 3.0 at 9.4 eV.", "Spin–orbit coupling, which is left out, narrows the band gap by 0.09 eV, and may move the onsets by as much.", "The onsets share the error of HSE06's gap. In our tests on crystals other than halides to which it gave 4 to 6 eV, HSE06 missed 14 measured band gaps by 0.4 eV on average, nearly always too narrow, and 28 edges of absorption by as much, either way."]}, "run_times": {"this_property": ["HSE06 single point with band energies (60 atoms, 8 k-points, bands at 7 k-points): 34 s on 32 vCPUs (AMD EPYC).", "r²SCAN+rVV10 single point with independent-particle optics (60 atoms, 24 k-points, 293 bands, k·p interpolation between the k-points): 70 s on 16 vCPUs (AMD EPYC).", "r²SCAN+rVV10 single point with independent-particle optics (60 atoms, 24 k-points, 1 k-point for the optics, 98 empty bands): 32 s on 16 vCPUs (AMD EPYC).", "Together these used 45 vCPU-minutes."]}}